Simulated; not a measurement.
{"formula": "Sc2ZnGa2", "space_group": "P4/mbm", "property": "Bader charges", "method": {"name": "r²SCAN, with Bader's analysis of the density", "program": "our DFT code", "known_error": "In our tests on over 100 crystals, our DFT code's and VASP's mean charges of an element differed by 0.01 e in the median, and by about 0.3 e at most, in perchlorates, where our DFT code's match a calculation with all the electrons."}, "notes": ["A Bader charge is not an oxidation state: in a salt it's usually smaller, and in an alloy it also counts how the atoms share the space.", "Our own script averages the atoms' charges, and gives any maximum of the density on a bond between two like atoms of a non-metal or metalloid to those atoms.", "Electrons between the atoms, as in an electride, count as an atom's unless the density has a maximum there."], "values": {"mean_charges_e": {"Sc": 1.47, "Zn": -0.58, "Ga": -1.18}, "mean_basin_volumes_Å3": {"Sc": 12.4, "Zn": 20.9, "Ga": 22.9}}, "structure": {"cell": {"a": 6.583, "c": 4.224}, "sites": [["Sc", "4g", 0.1686, 0.6686, 0], ["Zn", "2b", 0, 0, 0.5], ["Ga", "4h", 0.3643, 0.8643, 0.5]], "relaxed_in": "r²SCAN", "starting_structure": "a calculated one from the Open Quantum Materials Database"}, "ground_state": {"method": "r²SCAN", "program": "our DFT code", "energy_above_hull_meV_per_atom": 44, "magnetic_order": "none"}, "run_times": {"this_property": ["Our DFT code, r²SCAN single point with Bader charges (10 atoms, 504 k-points): 19 s on 4 vCPUs (AMD EPYC)."]}}